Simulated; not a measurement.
{"formula": "C20H15BrN2OS", "space_group": "P-1", "property": "relaxed structure and formation energy", "method": {"name": "r²SCAN+rVV10", "program": "dft", "known_error": "On molecular and organic crystals with hydrogen in our tests, none with a Hubbard U, it put 14 formation energies 0.1 eV per atom below their measured enthalpies, and made volumes 5% too small, on average. Its competing phases and elements may have used any of our builds. Put on one zero, their energies agreed within 0.13 meV per atom in nine of ten, but about one magnetic run in fifty ended in another state."}, "notes": ["The hull is built from a list of measured and predicted phases of these elements, in the same method. Most of those were relaxed by a learned potential and then loosely by DFT, which in a few left the potential's cell as it was.", "The formation energy leaves out zero-point energy, which matters with so much hydrogen, and in our tests those of compounds rich in N–H bonds lay 0.06 to 0.19 eV per atom below their measured enthalpies.", "The cohesive energy is relative to free atoms, and not to free molecules.", "An organic compound can lie far above the hull and still keep, since its bonds change only over high barriers.", "The groups are judged by their atoms' distances, and leave out bonds to metals.", "A label such as C1 counts that element's sites, in the structure's order.", "The formation energy is relative to graphite, H₂ molecules, O₂ molecules, N₂ molecules, orthorhombic S₈ and solid Br₂.", "Our list of phases has no other structure of this formula, so none was compared.", "In a crystal of molecules, the gap in r²SCAN+rVV10 was typically 35 to 45% narrower than by G₀W₀ in our tests."], "structure": {"cell": {"a": 6.668, "b": 9.818, "c": 13.128, "alpha": 90.18, "beta": 80.49, "gamma": 90.7}, "sites": [["C", "2i", 0.0171, 0.4164, 0.143], ["C", "2i", 0.0409, 0.7193, 0.8634], ["C", "2i", 0.0736, 0.1737, 0.4926], ["C", "2i", 0.0825, 0.1742, 0.2804], ["C", "2i", 0.1024, 0.8402, 0.6533], ["C", "2i", 0.1063, 0.8397, 0.5473], ["C", "2i", 0.1102, 0.4822, 0.8815], ["C", "2i", 0.1842, 0.8951, 0.2121], ["C", "2i", 0.2049, 0.0989, 0.1027], ["C", "2i", 0.2232, 0.7556, 0.895], ["C", "2i", 0.2205, 0.6687, 0.2888], ["C", "2i", 0.2576, 0.1894, 0.4261], ["C", "2i", 0.2629, 0.1906, 0.3197], ["C", "2i", 0.2956, 0.5169, 0.9103], ["C", "2i", 0.3106, 0.7928, 0.2536], ["C", "2i", 0.3511, 0.6532, 0.9179], ["C", "2i", 0.3299, 0.5706, 0.331], ["C", "2i", 0.3769, 0.2774, 0.6934], ["C", "2i", 0.4681, 0.4011, 0.6617], ["C", "2i", 0.4877, 0.1804, 0.7361], ["H", "2i", 0.0694, 0.1696, 0.5753], ["H", "2i", 0.0651, 0.3758, 0.8795], ["H", "2i", 0.0634, 0.648, 0.282], ["H", "2i", 0.1616, 0.4414, 0.1665], ["H", "2i", 0.2409, 0.8528, 0.6855], ["H", "2i", 0.2497, 0.8522, 0.4953], ["H", "2i", 0.2204, 0.2555, 0.6876], ["H", "2i", 0.262, 0.8627, 0.9019], ["H", "2i", 0.26, 0.474, 0.3572], ["H", "2i", 0.3975, 0.2034, 0.457], ["H", "2i", 0.3953, 0.4368, 0.9277], ["H", "2i", 0.4051, 0.2062, 0.2672], ["H", "2i", 0.4255, 0.9559, 0.1002], ["H", "2i", 0.4145, 0.084, 0.7604], ["H", "2i", 0.4942, 0.6809, 0.9419], ["O", "2i", -0.0001, 0.8986, 0.2372], ["N", "2i", 0.0839, 0.1774, 0.171], ["N", "2i", 0.2913, 0.9878, 0.1431], ["S", "2i", 0.2562, 0.1333, 0.9763], ["Br", "2i", 0.3092, 0.536, 0.6115]], "relaxed_in": "r²SCAN+rVV10", "before_relaxation": {"source": "a measured one from the Crystallography Open Database", "space_group": "P-1", "cell": {"a": 6.785, "b": 9.964, "c": 13.426, "alpha": 89.12, "beta": 79.95, "gamma": 89.82}, "sites": [["C", "2i", 0.0116, 0.4126, 0.1439], ["C", "2i", 0.0379, 0.7211, 0.8646], ["C", "2i", 0.0771, 0.178, 0.4839], ["C", "2i", 0.0871, 0.1742, 0.2775], ["C", "2i", 0.0945, 0.8412, 0.6568], ["C", "2i", 0.0966, 0.8387, 0.5537], ["C", "2i", 0.1156, 0.4887, 0.8818], ["C", "2i", 0.1932, 0.8977, 0.2112], ["C", "2i", 0.208, 0.1002, 0.1032], ["C", "2i", 0.2099, 0.7574, 0.8985], ["C", "2i", 0.2364, 0.6735, 0.2857], ["C", "2i", 0.2553, 0.1947, 0.4186], ["C", "2i", 0.262, 0.1939, 0.3144], ["C", "2i", 0.291, 0.5233, 0.9141], ["C", "2i", 0.3213, 0.7967, 0.2523], ["C", "2i", 0.3366, 0.6577, 0.9238], ["C", "2i", 0.3467, 0.5775, 0.3282], ["C", "2i", 0.3728, 0.2705, 0.694], ["C", "2i", 0.4585, 0.3927, 0.6627], ["C", "2i", 0.4838, 0.1755, 0.7366], ["H", "2i", 0.074, 0.1779, 0.5549], ["H", "2i", 0.0821, 0.3967, 0.8772], ["H", "2i", 0.1019, 0.6549, 0.2793], ["H", "2i", 0.1312, 0.4362, 0.1671], ["H", "2i", 0.2152, 0.8534, 0.6824], ["H", "2i", 0.2199, 0.8485, 0.5083], ["H", "2i", 0.2391, 0.2517, 0.6864], ["H", "2i", 0.2414, 0.8494, 0.9046], ["H", "2i", 0.2894, 0.4931, 0.3505], ["H", "2i", 0.3752, 0.207, 0.4448], ["H", "2i", 0.38, 0.4555, 0.9296], ["H", "2i", 0.3852, 0.2068, 0.2693], ["H", "2i", 0.408, 0.963, 0.11], ["H", "2i", 0.426, 0.091, 0.7584], ["H", "2i", 0.4552, 0.6816, 0.9477], ["O", "2i", 0.0131, 0.8998, 0.2354], ["N", "2i", 0.0878, 0.1772, 0.1697], ["N", "2i", 0.2971, 0.9914, 0.1437], ["S", "2i", 0.2571, 0.1337, 0.9795], ["Br", "2i", 0.3009, 0.5246, 0.6105]]}}, "values": {"formation_energy_eV_per_atom": -0.024, "energy_above_hull_meV_per_atom": 240, "cohesive_energy_eV_per_atom": 5.18, "band_gap_eV": 2.7, "gap_is_direct": false, "least_direct_gap_eV": 2.71, "density_g_per_cm3": 1.61, "volume_Å3_per_atom": 10.59, "magnetic_order": "none", "covalent_groups_of_non_metals_per_formula_unit": {"C20H15BrN2OS": 1}, "dimensions_of_bonding": 0, "is_polar": false, "nearest_neighbours_Å": {"H–N": 1.03, "C–H": 1.08, "C–O": 1.22, "C–N": 1.35, "C–C": 1.39, "C–S": 1.67, "C–Br": 1.89}, "neighbours": {"C1, C3, C5, C6, C7, C10, C11, C12, C13, C14, C16, C17, C18 and C20": "1 H at 1.08 to 1.09 Å and 2 C at 1.39 to 1.40 Å (C–C–C 118 to 121°)", "C2 and C4": "2 C at 1.39 Å and 1 N at 1.43 to 1.44 Å", "C8": "1 O at 1.22 Å, 1 N at 1.39 Å and 1 C at 1.48 Å", "C9": "2 N at 1.35 and 1.39 Å (116° apart) and 1 S at 1.67 Å", "C15": "3 C (2 at 1.40 and 1 at 1.48 Å)", "C19": "2 C at 1.39 Å (122° apart) and 1 Br at 1.89 Å", "H1, H2, H3, H4, H5, H6, H7, H8, H9, H10, H11, H12, H14 and H15": "1 C at 1.08 to 1.09 Å", "H13": "1 N at 1.03 Å, facing 1 S at 2.37 Å (N–H···S 172°)", "O": "1 C at 1.22 Å", "N1": "3 C (1 at 1.35, 1 at 1.43 and 1 at 1.44 Å)", "N2": "1 H at 1.03 Å and 2 C at 1.39 Å (C–N–C 124°)", "S": "1 C at 1.67 Å", "Br": "1 C at 1.89 Å"}, "lowest_mixture_of_other_formulas": [{"formula": "C", "share_of_atoms": 0.469}, {"formula": "CH4", "space_group": "I-43m", "share_of_atoms": 0.156, "formation_energy_eV_per_atom": -0.258, "structure_is_from": "the Materials Project"}, {"formula": "NH4Br", "space_group": "P-43m", "share_of_atoms": 0.15, "formation_energy_eV_per_atom": -0.6, "structure_is_from": "the Materials Project"}, {"formula": "(NH4)2S", "space_group": "Fm-3m", "share_of_atoms": 0.103, "formation_energy_eV_per_atom": -0.377, "structure_is_from": "OQMD"}, {"formula": "H2O", "space_group": "R-3", "share_of_atoms": 0.075, "formation_energy_eV_per_atom": -1.067, "structure_is_from": "the Materials Project"}, {"formula": "(NH4)2S5", "space_group": "P2_1/c", "share_of_atoms": 0.047, "formation_energy_eV_per_atom": -0.3, "structure_is_from": "the Materials Project"}], "energy_above_that_mixture_meV_per_atom": 240}, "measured": ["Measured at 200 K: a = 6.785 Å, b = 9.964 Å, c = 13.426 Å, α = 89.12°, β = 79.95° and γ = 89.82° (Zeitschrift für Kristallographie - New Crystal Structures 226, 535, 2011; COD 8103234). The relaxed volume is 5.2% smaller. In the measured cell, the relaxed fractional coordinates put every atom but H within 0.14 Å of its measured place, and every H within 0.29 Å. A measured place of H is often rough, above all where it was found with X-rays, which hardly see H and put it too near the atom that it is bonded to."], "notes_on_the_results": {"notes": ["DFT reaches this structure both by itself and after a learned potential has taken the relaxation's first steps. No distortion of lower symmetry was looked for, except any that an order of spins or orbitals brings, so the crystal may be unstable against one.", "Its volume ends 5% smaller than in the measured structure from which it began. The calculation leaves out thermal and zero-point expansion.", "The strongest bonds, judged by their lengths, form separate C₂₀H₁₅ON₂SBr groups, and the shortest contact between those is H–H at 2.09 Å. Between atoms other than H it is C–O at 3.05 Å.", "No moments survive from a start with parallel spins.", "The band gap is indirect, from Γ to a point near k = (0.28, 0.21, −0.06). The least direct gap lies at a point near k = (0.2, 0.16, −0.04). Here k is in the reciprocal axes of the conventional cell."]}, "run_times": {"relaxation_and_ground_state": ["The learned potential PET-MAD, first guess at the structure, which DFT may not use (80 atoms): 57 s on 4 vCPUs (Intel Xeon).", "r²SCAN+rVV10 single point, 2 runs (80 atoms, 12 k-points, spin-polarised): 25 to 37 s each on 16 vCPUs (Intel Xeon).", "r²SCAN+rVV10 relaxation, 5 runs (80 atoms): from 25 s (12 k-points, 2 steps) to 59 s (12 k-points, 14 steps) on 16 vCPUs (Intel Xeon), summing to 3.2 min.", "r²SCAN+rVV10 single point with band energies, 2 runs (80 atoms, 12 k-points): 22 s (bands at 31 k-points) and 57 s (bands at 83 k-points) on 16 vCPUs (Intel Xeon).", "Together these used 93 vCPU-minutes."]}}